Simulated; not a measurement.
{"formula": "RbCl5", "space_group": "Cm", "property": "Bader charges", "method": {"name": "r²SCAN+rVV10, with Bader's analysis of the density", "program": "our DFT code", "known_error": "In our tests on over 100 crystals, our DFT code's and VASP's mean charges of an element differed by 0.01 e in the median, and by about 0.3 e at most, in perchlorates, where our DFT code's match a calculation with all the electrons."}, "notes": ["Sites are numbered by element in the order of the structure's list, and are given only where an element's atoms differ by 0.05 e or more.", "A Bader charge is not an oxidation state: in a salt it's usually smaller, and in an alloy it also counts how the atoms share the space.", "Our own script averages the atoms' charges, and gives any maximum of the density on a bond between two like atoms of a non-metal or metalloid to those atoms.", "The remaining notes are on the crystal's structure and ground state.", "DFT overbinds the Cl₃⁻ ion. In our test of the free ion, Cl⁻ and Cl₂ bind by 1.07 eV in CCSD(T), but by 1.50 in r²SCAN and 1.29 in HSE06. So a crystal that holds it can seem more stable than it is, by about that difference for each ion. In our tests on three salts of Br₃⁻ and I₃⁻, which are measured from the solid halogens, r²SCAN and HSE06 differed by under 0.1 eV, against 0.6 to 0.7 for those of F₃⁻.", "The gap of a halide in r²SCAN+rVV10 is typically 25 to 35% too narrow, by our tests."], "caution": "The crystal's structure or ground state is in some doubt; see the notes after the results.", "structure": {"cell": {"a": 7.842, "b": 6.226, "c": 8.562, "beta": 119.71}, "sites": [["Rb", "2a", 0, 0, 0], ["Cl", "2a", 0.0435, 0, 0.6281], ["Cl", "2a", 0.2923, 0, 0.439], ["Cl", "2a", 0.3382, 0, 0.8601], ["Cl", "2a", 0.4747, 0, 0.333], ["Cl", "2a", 0.6712, 0, 0.1245]], "relaxed_in": "r²SCAN+rVV10", "starting_structure": "a calculated one from the Alexandria database"}, "values": {"mean_charges_e": {"Rb": 0.88, "Cl": -0.18}, "charges_of_unlike_sites_e": {"Cl1": -0.22, "Cl2": -0.06, "Cl3": -0.08, "Cl4": -0.04, "Cl5": -0.49}, "mean_basin_volumes_Å3": {"Rb": 27.1, "Cl": 29.5}}, "ground_state": {"method": "r²SCAN+rVV10", "program": "our DFT code", "energy_above_hull_meV_per_atom": 35, "magnetic_order": "none"}, "notes_on_the_results": {"notes": ["The basins leave out 4% of the cell, where the density is under 0.001 electrons per bohr³.", "The remaining notes are on the crystal's structure and ground state.", "The crystal's relaxation moved far from the starting structure."]}, "run_times": {"this_property": ["Our DFT code, r²SCAN+rVV10 single point with Bader charges (6 atoms, 240 k-points): 43 s on 4 vCPUs (Intel Xeon)."]}}